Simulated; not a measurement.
{"formula": "Ag2Te", "space_group": "P42_12", "property": "one free layer's structure and bands, and the energy to peel it off the crystal", "method": {"name": "r²SCAN+rVV10, with HSE06 for the gap that is marked so", "program": "dft", "known_error": "In our tests its exfoliation energies lay within the wide scatter of measurements for three crystals and 35% under the one measurement for a fourth, the gaps of 11 monolayers were on average a fifth narrower than tunnelling spectra give on a substrate (which itself narrows them), and the ionisation energies of three dichalcogenides were within 0.15 eV of the usual values on a substrate, so that with the narrow gaps their affinities came out 0.4 to 0.6 eV too large, while wide-gap BN's ionisation energy was 1.5 eV too small. Those tests were all without HSE06."}, "notes": ["Energies are for each Å² that the layer has in the crystal.", "The layer's other figures leave out spin–orbit coupling.", "The layer was relaxed with about 14 Å of vacuum between its images, keeping its symmetry, and wasn't tested for distortions or unstable vibrations. Its cell is converged to about 0.3% by its stress, with any steps made between relaxations in fixed cells.", "The space group and the ground state are the bulk crystal's, as are the sizes of the errors in the later notes, though their warnings about the method hold for the layer too.", "The remaining notes are on the crystal's structure and ground state.", "r²SCAN+rVV10 puts Cu's and Ag's filled d levels too high, so such a compound's gap is typically 0.6 to 1.1 eV too narrow, and can close."], "caution": "Some of these results are doubtful; see the notes after them.", "structure": {"free_layer": {"layer_group_in_its_standard_setting": "p42_12", "cell": {"a": 5.545, "b": 5.545, "gamma": 90.0}, "columns": ["element", "x", "y", "height_Å"], "atoms": [["Ag", 0.1857, 0.6857, 0.0], ["Ag", 0.3143, 0.1857, 0.0], ["Ag", 0.6857, 0.8143, 0.0], ["Ag", 0.8143, 0.3143, 0.0], ["Te", 0.5, 0.5, -1.815], ["Te", 0.0, 0.0, 1.815]], "relaxed_in": "r²SCAN+rVV10"}, "bulk_crystal": {"cell": {"a": 5.644, "c": 4.764}, "sites": [["Ag", "4e", 0.1841, 0.1841, 0], ["Te", "2c", 0, 0.5, 0.3732]], "relaxed_in": "r²SCAN+rVV10", "starting_structure": "a guess, made by putting other elements into another crystal's structure, and relaxing or resizing it with learned potentials"}}, "values": {"exfoliation_energy_meV_per_Å2": 26.3, "exfoliation_energy_meV_per_atom": 140, "layer_band_gap_eV": 1.01, "layer_gap_is_direct": true, "layer_valence_top_at": "Γ", "layer_conduction_bottom_at": "Γ", "layer_band_gap_hse06_eV": 1.36, "layer_band_gap_with_spin_orbit_eV": 0.89, "layer_ionisation_energy_eV": 5.54, "layer_electron_affinity_eV": 4.53, "layer_magnetic_order": "none", "layer_thickness_between_outermost_nuclei_Å": 3.63, "layer_strain_when_freed_percent": -1.8, "layer_spacing_in_the_crystal_Å": 4.76, "shortest_contact_between_layers_Å": 3.63}, "ground_state": {"method": "r²SCAN+rVV10", "program": "dft", "energy_above_hull_meV_per_atom": 46, "magnetic_order": "none"}, "notes_on_the_results": {"notes": ["Where the edges lie is less sure than the gap, since other valleys may come close.", "In HSE06, by the DFT code, at the same positions and without spin–orbit coupling, the layer's gap is 1.36 eV, direct or nearly so. The crystal's gap in HSE06 is 0.08 eV.", "In the DFT code's r²SCAN+rVV10, the layer's gap is 0.89 eV with spin–orbit coupling and 1.01 eV without.", "The shortest contact between the crystal's layers is Ag–Te, which may be partly a chemical bond, unlike those in the van der Waals crystals of our tests.", "The longer bonds between the layers would make the crystal count as three-dimensional if all were about 0.1 Å shorter, so calling it layered says little about how firmly the layers hold.", "The remaining notes are on the crystal's structure and ground state.", "The crystal's relaxation began in space group P2_1 with 6 atoms in the primitive cell, and ended within 0.03 Å of the higher symmetry of space group P42_12.", "The crystal lies 46 meV per atom above another structure of this formula, a measured one (COD 2001429) in space group P2_1/c."]}, "run_times": {"this_property": ["r²SCAN+rVV10 single point, 2 runs (6 atoms, 1,400 k-points): 28 to 45 s each on 16 vCPUs (AMD EPYC).", "r²SCAN+rVV10 single point, 3 runs (6 atoms, cell with vacuum): from 8 s (16 k-points) to 33 s (100 k-points) on 4 vCPUs (AMD EPYC), summing to 53 s.", "r²SCAN+rVV10 relaxation in a fixed cell, 4 runs (6 atoms, 100 k-points, cell with vacuum): from 10 s to 13 s (both of those: 4 steps) on 16 vCPUs (AMD EPYC), summing to 47 s.", "r²SCAN+rVV10 single point with band energies, 12 runs (6 atoms, 16 k-points, cell with vacuum): from 13 s (bands at 8 k-points) to 38 s (bands at 24 k-points) on 4 vCPUs (AMD EPYC), summing to 4.0 min.", "HSE06 single point with band energies (6 atoms, 36 k-points, bands at 1 k-point): 24 s on 32 vCPUs (AMD EPYC).", "HSE06 single point with band energies, 3 runs (6 atoms, 112 k-points): from 20 s (bands at 9 k-points) to 41 s (bands at 10 k-points) on 16 vCPUs (AMD EPYC), summing to 91 s.", "HSE06 single point (6 atoms, 112 k-points): 22 s on 16 vCPUs (AMD EPYC).", "r²SCAN+rVV10+SOC single point with band energies, 2 runs (6 atoms, 16 k-points, cell with vacuum): 12 s (bands at 8 k-points) and 14 s (with a search for the band edges over many further k-points) on 16 vCPUs (AMD EPYC).", "Together these used 1.7 vCPU-hours."]}}